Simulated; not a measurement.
{"formula": "BaSrBiInO6", "space_group": "F-43m", "property": "band gap under pressure", "method": {"name": "r²SCAN, from cells of slightly less and more volume with the shape and atoms relaxed, at 0 K", "program": "dft", "known_error": "In our tests of r²SCAN on nine mostly stiff crystals without moments, the gap's dE/d ln V was on average 1.0 eV from the measured one and its dE/dP 7 meV per GPa, though a soft crystal's error per GPa can be many times that."}, "notes": ["The slopes leave out spin–orbit coupling, which can change them.", "The remaining notes are on the crystal's structure and ground state.", "The gap of an oxide of Zn, Cd, In or tetravalent Sn in r²SCAN is often half the real one."], "caution": "Some of these results are doubtful; see the notes after them.", "values": {"gap_slope_with_pressure_meV_per_GPa": 74.9, "gap_slope_with_log_volume_eV": -10.1, "least_direct_gap_slope_with_log_volume_eV": -10.1, "hydrostatic_bulk_modulus_GPa": 135}, "structure": {"cell": {"a": 8.398}, "sites": [["Ba", "4a", 0, 0, 0], ["Sr", "4b", 0.5, 0.5, 0.5], ["Bi", "4c", 0.25, 0.25, 0.25], ["In", "4d", 0.75, 0.75, 0.75], ["O", "24g", 0.0028, 0.25, 0.25]], "relaxed_in": "r²SCAN", "starting_structure": "a calculated one from the Materials Project"}, "ground_state": {"method": "r²SCAN", "program": "dft", "energy_above_hull_meV_per_atom": 46, "band_gap_eV": 0.29, "band_gap_with_spin_orbit_eV": 0.32, "magnetic_order": "none"}, "notes_on_the_results": {"notes": ["With 1% less and more volume (steps of 0.01 in ln V), and the shape and atoms relaxed, the pressure changes by +1.38 and −1.32 GPa, which is a bulk modulus of 135 GPa.", "The r²SCAN gap changes by +102 meV when squeezed and by −100 meV when stretched, so dE/d ln V is −10.11 eV and dE/dP is 74.9 meV per GPa.", "The gap stays direct, so the least direct gap has nearly the same slope.", "Its elastic constants didn't settle whether the structure is mechanically stable, and these results are for it with its symmetry kept.", "The remaining notes are on the crystal's structure and ground state.", "Another structure of this formula, one from the Materials Project in space group P4_2/nnm, lies 33 meV per atom below the crystal."]}, "run_times": {"this_property": ["r²SCAN relaxation in a fixed cell, 3 runs (10 atoms, 7×7×7 k-mesh, 2 steps): 13 to 15 s each on 4 vCPUs (AMD EPYC), summing to 43 s.", "r²SCAN single point with band energies, 3 runs (10 atoms, 6×6×6 k-mesh, bands at 47 k-points): 15 to 16 s each on 4 vCPUs (AMD EPYC), summing to 46 s.", "Together these used 5.9 vCPU-minutes."]}}